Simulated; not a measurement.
{"formula": "C36H20F8N4O8", "space_group": "P-1", "property": "relaxed structure and formation energy", "method": {"name": "r²SCAN+rVV10", "program": "dft", "known_error": "On molecular and organic crystals with hydrogen in our tests, none with a Hubbard U, it put 14 formation energies 0.1 eV per atom below their measured enthalpies, and made volumes 5% too small, on average. Its competing phases and elements may have used any of our builds. Put on one zero, their energies agreed within 0.13 meV per atom in nine of ten, but about one magnetic run in fifty ended in another state."}, "notes": ["The hull is built from a list of measured and predicted phases of these elements, in the same method. Most of those were relaxed by a learned potential and then loosely by DFT, which in a few left the potential's cell as it was.", "The formation energy leaves out zero-point energy, which matters with so much hydrogen, and in our tests those of compounds rich in N–H bonds lay 0.06 to 0.19 eV per atom below their measured enthalpies.", "The cohesive energy is relative to free atoms, and not to free molecules.", "An organic compound can lie far above the hull and still keep, since its bonds change only over high barriers.", "The groups are judged by their atoms' distances, and leave out bonds to metals.", "A label such as C1 counts that element's sites, in the structure's order.", "The formation energy is relative to graphite, H₂ molecules, O₂ molecules, N₂ molecules and F₂ molecules.", "Our list of phases has no other structure of this formula, so none was compared.", "In a crystal of molecules, the gap in r²SCAN+rVV10 was typically 35 to 45% narrower than by G₀W₀ in our tests."], "caution": "Some of these results are doubtful; see the notes after them.", "values": {"formation_energy_eV_per_atom": -0.409, "energy_above_hull_meV_per_atom": 308, "cohesive_energy_eV_per_atom": 5.32, "band_gap_eV": 2.35, "gap_is_direct": false, "least_direct_gap_eV": 2.38, "density_g_per_cm3": 1.77, "volume_Å3_per_atom": 9.76, "magnetic_order": "none", "covalent_groups_of_non_metals_per_formula_unit": {"C8H2F4O4": 1, "C8F4O4": 1, "C10H9N2": 2}, "dimensions_of_bonding": 0, "is_polar": false, "nearest_neighbours_Å": {"C–H": 1.08, "H–N": 1.1, "H–O": 1.14, "C–O": 1.22, "C–F": 1.33, "C–N": 1.33, "C–C": 1.38}, "neighbours": {"C1, C2, C8 and C10": "1 F at 1.33 to 1.34 Å and 2 C at 1.38 to 1.39 Å", "C3, C4, C5 and C6": "3 C at 1.39 to 1.52 Å", "C7, C9, C11 and C12": "1 H at 1.08 Å and 2 C at 1.38 to 1.40 Å (C–C–C 119 to 120°)", "C13 and C14": "2 O at 1.22 to 1.30 Å (126 to 127° apart) and 1 C at 1.50 to 1.52 Å", "C15, C16, C17 and C18": "1 H at 1.08 to 1.09 Å, 1 N at 1.33 to 1.34 Å and 1 C at 1.38 Å (N–C–C 120 to 122°)", "H1, H2, H3, H4, H5, H7, H9 and H10": "1 C at 1.08 to 1.09 Å", "H6": "1 O at 1.14 Å and 1 N at 1.35 Å", "H8": "1 N at 1.10 Å, facing 1 O at 1.49 Å (N–H···O 170°)", "O1, O3 and O4": "1 C at 1.22 to 1.27 Å", "O2": "1 H at 1.14 Å and 1 C at 1.30 Å", "N1": "1 H at 1.10 Å and 2 C at 1.34 Å (C–N–C 122°)", "N2": "2 C at 1.33 and 1.34 Å (C–N–C 120°) and 1 H at 1.35 Å", "F1, F2, F3 and F4": "1 C at 1.33 to 1.34 Å"}, "lowest_mixture_of_other_formulas": [{"formula": "NH4HF2", "space_group": "Pmna", "share_of_atoms": 0.421, "formation_energy_eV_per_atom": -1.183, "structure_is_from": "the Materials Project"}, {"formula": "C", "share_of_atoms": 0.421}, {"formula": "CO2", "space_group": "Pa-3", "share_of_atoms": 0.158, "formation_energy_eV_per_atom": -1.384, "structure_is_from": "the Materials Project"}], "energy_above_that_mixture_meV_per_atom": 308}, "structure": {"cell": {"a": 7.814, "b": 9.61, "c": 10.78, "alpha": 87.86, "beta": 71.81, "gamma": 74.83}, "sites": [["C", "2i", 0.0325, 0.4781, 0.1174], ["C", "2i", 0.0524, 0.0672, 0.0859], ["C", "2i", 0.0718, 0.7369, 0.4062], ["C", "2i", 0.1043, 0.1628, 0.5162], ["C", "2i", 0.1218, 0.4131, 0.8872], ["C", "2i", 0.128, 0.8785, 0.9196], ["C", "2i", 0.1398, 0.7467, 0.2709], ["C", "2i", 0.1537, 0.3948, 0.0075], ["C", "2i", 0.1702, 0.0252, 0.5576], ["C", "2i", 0.1776, 0.9502, 1.0072], ["C", "2i", 0.1756, 0.6294, 0.4654], ["C", "2i", 0.2094, 0.2026, 0.3968], ["C", "2i", 0.2467, 0.3178, 0.7687], ["C", "2i", 0.2613, 0.7475, 0.835], ["C", "2i", 0.3024, 0.6498, 0.199], ["C", "2i", 0.3339, 0.9343, 0.4786], ["C", "2i", 0.337, 0.5352, 0.3886], ["C", "2i", 0.3696, 0.105, 0.3226], ["H", "2i", 0.0625, 0.8255, 0.2203], ["H", "2i", 0.0966, 0.9849, 0.6481], ["H", "2i", 0.1364, 0.6192, 0.5703], ["H", "2i", 0.1666, 0.3079, 0.3607], ["H", "2i", 0.3568, 0.6498, 0.0932], ["H", "2i", 0.4129, 0.1155, 0.7165], ["H", "2i", 0.39, 0.8275, 0.508], ["H", "2i", 0.485, 0.536, 0.8021], ["H", "2i", 0.4228, 0.4487, 0.4273], ["H", "2i", 0.4511, 0.1306, 0.2273], ["O", "2i", 0.2778, 0.744, 0.7171], ["O", "2i", 0.2887, 0.1831, 0.7966], ["O", "2i", 0.298, 0.3668, 0.6611], ["O", "2i", 0.3458, 0.652, 0.8958], ["N", "2i", 0.3951, 0.5467, 0.2588], ["N", "2i", 0.4299, 0.9738, 0.3632], ["F", "2i", 0.0719, 0.4549, 0.23], ["F", "2i", 0.1109, 0.1293, 0.1686], ["F", "2i", 0.3075, 0.3016, 0.0184], ["F", "2i", 0.3506, 0.909, 1.0163]], "relaxed_in": "r²SCAN+rVV10", "before_relaxation": {"source": "a measured one from the Crystallography Open Database", "space_group": "P-1", "cell": {"a": 8.319, "b": 10.152, "c": 10.642, "alpha": 87.5, "beta": 73.99, "gamma": 69.09}, "sites": [["C", "2i", 0.0344, 0.4861, 0.1182], ["C", "2i", 0.0536, 0.0709, 0.0756], ["C", "2i", 0.0774, 0.7355, 0.406], ["C", "2i", 0.0982, 0.1648, 0.5158], ["C", "2i", 0.1247, 0.4122, 0.8899], ["C", "2i", 0.1252, 0.88, 0.919], ["C", "2i", 0.1393, 0.7481, 0.2728], ["C", "2i", 0.157, 0.4014, 0.0106], ["C", "2i", 0.1695, 0.0267, 0.5483], ["C", "2i", 0.1759, 0.954, 0.9966], ["C", "2i", 0.1843, 0.6259, 0.4632], ["C", "2i", 0.1977, 0.2078, 0.4061], ["C", "2i", 0.2554, 0.3168, 0.7721], ["C", "2i", 0.2599, 0.7508, 0.8315], ["C", "2i", 0.3007, 0.6509, 0.2013], ["C", "2i", 0.332, 0.9373, 0.47], ["C", "2i", 0.3431, 0.5322, 0.3867], ["C", "2i", 0.3576, 0.1119, 0.332], ["H", "2i", 0.0728, 0.8216, 0.2317], ["H", "2i", 0.1085, 0.994, 0.6223], ["H", "2i", 0.1486, 0.616, 0.5528], ["H", "2i", 0.157, 0.3007, 0.3825], ["H", "2i", 0.3419, 0.6594, 0.1119], ["H", "2i", 0.3654, 0.1368, 0.7309], ["H", "2i", 0.3788, 0.8447, 0.4928], ["H", "2i", 0.4028, 0.5825, 0.84], ["H", "2i", 0.4136, 0.4585, 0.4252], ["H", "2i", 0.4216, 0.1415, 0.2573], ["O", "2i", 0.2861, 0.7554, 0.7137], ["O", "2i", 0.2946, 0.1858, 0.7963], ["O", "2i", 0.3095, 0.3634, 0.6702], ["O", "2i", 0.3325, 0.6483, 0.8924], ["N", "2i", 0.3978, 0.5452, 0.2585], ["N", "2i", 0.4236, 0.9796, 0.3632], ["F", "2i", 0.0749, 0.4699, 0.2333], ["F", "2i", 0.1117, 0.1376, 0.1493], ["F", "2i", 0.3129, 0.3111, 0.0258], ["F", "2i", 0.3489, 0.9136, 0.9954]]}}, "measured": ["The calculation began from the structure of COD 7209652 (Wang et al., CrystEngComm, 2013, doi:10.1039/c3ce26865a)."], "notes_on_the_results": {"notes": ["DFT reaches this structure both by itself and after a learned potential has taken the relaxation's first steps. No distortion of lower symmetry was looked for, except any that an order of spins or orbitals brings, so the crystal may be unstable against one.", "Its volume ends 8% smaller and its cell's a ends 6% shorter than in the measured structure from which it began. The calculation leaves out thermal and zero-point expansion.", "The strongest bonds, judged by their lengths, form separate C₂₈H₂₀O₄N₄F₄ and C₈O₄F₄ groups, and the shortest contact between those is H–O at 1.49 Å. Between atoms other than H it is O–N at 2.57 Å.", "No moments survive from a start with parallel spins.", "The band gap is indirect, from Γ to the zone-boundary point k = (0, 0.5, −0.5). The least direct gap lies at the zone-boundary point k = (0, 0.5, −0.5). Here k is in the reciprocal axes of the conventional cell."]}, "run_times": {"relaxation_and_ground_state": ["The learned potential PET-MAD, first guess at the structure, which DFT may not use (76 atoms): 39 s on 4 vCPUs (Intel Xeon).", "r²SCAN+rVV10 single point, 2 runs (76 atoms, 12 k-points, spin-polarised): 23 to 26 s each on 16 vCPUs (Intel Xeon).", "r²SCAN+rVV10 relaxation, 5 runs (76 atoms): from 20 s (12 k-points, 2 steps) to 59 s (12 k-points, 20 steps) on 16 vCPUs (Intel Xeon), summing to 3.0 min.", "r²SCAN+rVV10 single point with band energies, 3 runs (76 atoms, 12 k-points): from 23 s to 29 s (both of those: bands at 30 k-points) on 16 vCPUs, summing to 80 s.", "Together these used 86 vCPU-minutes."]}}